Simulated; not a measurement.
{"formula": "K3NaMo2O8", "space_group": "P-3m1", "property": "infrared spectrum", "method": {"name": "r²SCAN, from the harmonic vibrations at Γ and the Born charges", "program": "dft", "known_error": "In our tests of r²SCAN on 200 measured infrared and Raman lines of 41 crystals, half of the frequencies were within 1.6% and nine in ten within 7%, soft ones worst, but no intensity was compared with a measurement."}, "notes": ["By symmetry, the optical modes are 5A1g + 6Eg, seen in Raman spectra alone; 6A2u + 7Eu, seen in infrared spectra alone; and A1u + A2g, seen in neither.", "Only a few kinds of bond are examined in naming a mode's motion, so it may also stretch others.", "The lines are at their harmonic, transverse frequencies. Stability away from Γ wasn't calculated. Intensities are areas, averaged over directions and for a mole of the formula as it's written. A relative one has the largest as 100, and is null where symmetry forbids the line. Brackets give the direction of the field that is absorbed. Only the main shares of the kinetic energy are given.", "The remaining notes are on the crystal's structure and ground state.", "In a wide-gap oxide of Ti, V, Nb, Ta, Mo or W, the gap in r²SCAN is typically 0 to 15% below the measured edge of absorption, by our tests."], "caution": "Some of these results are doubtful; see the notes after them.", "structure": {"cell": {"a": 5.995, "c": 7.618}, "sites": [["K", "1a", 0, 0, 0], ["K", "2d", "1/3", "2/3", 0.3484], ["Na", "1b", 0, 0, 0.5], ["Mo", "2d", "1/3", "2/3", 0.7863], ["O", "2d", "1/3", "2/3", 0.0168], ["O", "6i", 0.1748, 0.8252, 0.7001]], "relaxed_in": "r²SCAN", "starting_structure": "a calculated one from the Materials Cloud three-dimensional crystals database, as copied in the data set Massive Atomic Diversity"}, "values": {"infrared_active_lines": 13, "strongest_line_cm-1": 842, "its_intensity_km_per_mol": 2599, "total_intensity_km_per_mol": 5346, "highest_polar_longitudinal_frequency_cm-1": 955, "lines": [{"frequency_cm-1": 13, "symmetry": "Eu (⊥ c)", "relative_intensity": 1, "raman_active": false, "kinetic_energy": "O 69%, K 31%", "motion": "turns MoO₄ groups"}, {"frequency_cm-1": 25, "symmetry": "A2g", "relative_intensity": null, "raman_active": false, "kinetic_energy": "O 100%", "motion": "turns MoO₄ groups"}, {"frequency_cm-1": 44, "symmetry": "Eg", "relative_intensity": null, "raman_active": true, "kinetic_energy": "O 62%, Mo 30%"}, {"frequency_cm-1": 61, "symmetry": "A1u", "relative_intensity": null, "raman_active": false, "kinetic_energy": "O 100%", "motion": "turns MoO₄ groups"}, {"frequency_cm-1": 82, "symmetry": "Eg", "relative_intensity": null, "raman_active": true, "kinetic_energy": "O 56%, K 30%"}, {"frequency_cm-1": 89, "symmetry": "Eu (⊥ c)", "relative_intensity": 12, "raman_active": false, "kinetic_energy": "K 77%"}, {"frequency_cm-1": 104, "symmetry": "A1g", "relative_intensity": null, "raman_active": true, "kinetic_energy": "Mo 53%, O 24%, K 24%", "motion": "shifts MoO₄ groups"}, {"frequency_cm-1": 104, "symmetry": "Eg", "relative_intensity": null, "raman_active": true, "kinetic_energy": "K 60%, O 22%, Mo 17%"}, {"frequency_cm-1": 106, "symmetry": "Eu (⊥ c)", "relative_intensity": 1, "raman_active": false, "kinetic_energy": "K 64%, O 34%"}, {"frequency_cm-1": 116, "symmetry": "A2u (∥ c)", "relative_intensity": 1, "raman_active": false, "kinetic_energy": "K 90%"}, {"frequency_cm-1": 177, "symmetry": "A2u (∥ c)", "relative_intensity": 3, "raman_active": false, "kinetic_energy": "K 69%, Na 19%"}, {"frequency_cm-1": 180, "symmetry": "A1g", "relative_intensity": null, "raman_active": true, "kinetic_energy": "K 73%, O 16%"}, {"frequency_cm-1": 203, "symmetry": "Eu (⊥ c)", "relative_intensity": 8, "raman_active": false, "kinetic_energy": "Na 93%"}, {"frequency_cm-1": 220, "symmetry": "A2u (∥ c)", "relative_intensity": 7, "raman_active": false, "kinetic_energy": "Na 73%"}, {"frequency_cm-1": 298, "symmetry": "Eu (⊥ c)", "relative_intensity": 1, "raman_active": false, "kinetic_energy": "O 86%", "motion": "bends MoO₄ groups"}, {"frequency_cm-1": 309, "symmetry": "Eg", "relative_intensity": null, "raman_active": true, "kinetic_energy": "O 96%", "motion": "bends MoO₄ groups"}, {"frequency_cm-1": 327, "symmetry": "Eu (⊥ c)", "relative_intensity": 6, "raman_active": false, "kinetic_energy": "O 87%", "motion": "bends MoO₄ groups"}, {"frequency_cm-1": 339, "symmetry": "Eg", "relative_intensity": null, "raman_active": true, "kinetic_energy": "O 83%, Mo 16%", "motion": "bends MoO₄ groups"}, {"frequency_cm-1": 352, "symmetry": "A2u (∥ c)", "relative_intensity": 6, "raman_active": false, "kinetic_energy": "O 77%, Mo 21%", "motion": "bends MoO₄ groups"}, {"frequency_cm-1": 364, "symmetry": "A1g", "relative_intensity": null, "raman_active": true, "kinetic_energy": "O 82%, Mo 15%", "motion": "bends MoO₄ groups"}, {"frequency_cm-1": 831, "symmetry": "Eg", "relative_intensity": null, "raman_active": true, "kinetic_energy": "O 80%, Mo 20%", "motion": "stretches Mo–O antisymmetrically"}, {"frequency_cm-1": 842, "symmetry": "Eu (⊥ c)", "relative_intensity": 100, "raman_active": false, "kinetic_energy": "O 80%, Mo 20%", "motion": "stretches Mo–O antisymmetrically"}, {"frequency_cm-1": 879, "symmetry": "A2u (∥ c)", "relative_intensity": 53, "raman_active": false, "kinetic_energy": "O 82%, Mo 18%", "motion": "stretches Mo–O antisymmetrically"}, {"frequency_cm-1": 889, "symmetry": "A1g", "relative_intensity": null, "raman_active": true, "kinetic_energy": "O 79%, Mo 21%", "motion": "stretches Mo–O antisymmetrically"}, {"frequency_cm-1": 924, "symmetry": "A1g", "relative_intensity": null, "raman_active": true, "kinetic_energy": "O 100%", "motion": "stretches Mo–O symmetrically"}, {"frequency_cm-1": 928, "symmetry": "A2u (∥ c)", "relative_intensity": 4, "raman_active": false, "kinetic_energy": "O 99%", "motion": "stretches Mo–O symmetrically"}]}, "ground_state": {"method": "r²SCAN", "program": "dft", "energy_above_hull_meV_per_atom": 5, "magnetic_order": "none"}, "notes_on_the_results": {"notes": ["The Born charges, as means over directions and each element's atoms, are 1.21 for K, 1.40 for Na, 3.30 for Mo and −1.45 for O. A line's dipole needn't follow from the mean Born charges, since their principal values run from −2.73 to −0.75 for O.", "The polar mode at 13 cm⁻¹ is so soft that a small error in the forces would move it far.", "The lowest vibration at Γ, at 13 cm⁻¹, is too near zero to tell whether the crystal would distort."]}, "run_times": {"this_property": ["r²SCAN DFPT Γ-point phonons, permittivity and Born charges with their ground state (14 atoms, 36 k-points, further k-points of its own for the field's response): 20 s on 16 vCPUs (AMD EPYC)."]}}